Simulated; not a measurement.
{"formula": "Ta6NbIr", "space_group": "Cmmm", "property": "optical response and colour of a metal", "method": {"name": "r²SCAN", "program": "dft", "known_error": "In our tests on 21 metals, its reflectance near 633 nm missed the measured one by 4 percentage points in the median, but by 19 to 28 in copper, TiN and AuAl₂, and in an earlier test by 38 in VN."}, "notes": ["The spectrum is that of independent particles, without local fields or spin–orbit coupling. The free electrons' damping isn't calculated, but taken as 0.1 eV. The transitions between bands are smeared by 0.1 eV, and their lifetimes, which would smooth peaks and dips, are left out.", "A reflectance is a flat surface's at normal incidence, and the colour is that of its mirror reflection in daylight. They and ε are means over polarisations. The film is free-standing and has that mean ε, and the sunlight is AM1.5G. The sphere is far smaller than the wavelength, and a value for a range is a mean over photon energy.", "The lowest plasmon is taken as the first energy at which ε₁ rises through zero with an ε₂ under 2, or under 5 if that zero is sharp. The strongest peak of energy loss can lie far higher. Over 8 eV ε₁ often grazes zero, so the plasmon can be many eV wide, and another zero could have counted. Its energy hasn't been tested against measurement."], "structure": {"cell": {"a": 6.534, "b": 9.186, "c": 4.62}, "sites": [["Ta", "4e", 0.25, 0.25, 0], ["Ta", "4h", 0.2511, 0, 0.5], ["Ta", "4j", 0, 0.2479, 0.5], ["Nb", "2a", 0, 0, 0], ["Ir", "2b", 0.5, 0, 0]], "relaxed_in": "r²SCAN", "starting_structure": "a calculated one from the Alexandria database"}, "values": {"unscreened_plasma_energy_of_free_electrons_eV": 5.69, "least_unscreened_plasma_energy_over_polarisations_eV": 5.1, "polarisation_of_plasmon_and_onset": "along a", "lowest_plasmon_eV": 22.61, "interband_onset_eV": null, "reflectance_percent": {"450 nm": 57, "550 nm": 60, "633 nm": 62, "650 nm": 63}, "permittivity_at_633_nm": {"ε1": -6.1, "ε2": 24}, "interband_ε2": {"0.5 eV": 97, "0.75 eV": 38, "1 eV": 39, "1.25 eV": 42, "1.5 eV": 35, "2 eV": 24, "3 eV": 15, "5 eV": 15}, "plasmonic_quality_−ε1/ε2_at_633_nm": 0.25, "colour_CIELAB": {"L*": 82, "a*": 0, "b*": 3, "C*": 3}, "sunlight_absorbed_by_an_opaque_piece_percent": 34, "daylight_through_a_10_nm_film_percent": 18, "width_of_hyperbolic_range_eV": 0.0, "absorption_of_a_small_sphere_in_water_um2_per_um3": {"400 to 700 nm": 13, "700 to 1350 nm": 3.7}, "mean_interband_ε2_from_800_to_2500_nm": 44}, "ground_state": {"method": "r²SCAN", "program": "dft", "energy_above_hull_meV_per_atom": 40, "magnetic_order": "none"}, "notes_on_the_results": {"notes": ["The free electrons' plasma energy is 5.69 eV (6.4 along a, 5.1 along b and 5.5 along c). The plasmon is given for light polarised along a, where the crystal conducts best. That polarisation's ε₁ first rises through zero at 3.61 eV, but with an ε₂ of 13 that is too damped to count as a plasmon. The lowest zero that is sharp, or has little loss, is the plasmon at 22.61 eV.", "Up to 8 eV, the mean ε₂ of the transitions between bands has a local peak of 17 at 5.5 eV. For light polarised along a, the ε₂ of the transitions between bands is already over 1 at 0.3 eV, the lowest energy that is looked at, so no onset is given. A clear window, in which it stays under 1 just above the plasmon, is looked for only where the plasmon lies under 5 eV.", "At 633 nm, depending on the polarisation, it reflects 62% along a, 63% along b and 60% along c, a contrast of 3 points.", "The absorption of a small sphere of it in water has no strong, clear peak between 0.5 and 5 eV, but rises to 32 μm² per μm³ by 5 eV. The sphere's plasmon needs ε₁ near −3.5 and a small ε₂.", "From 3.62 eV to 4.04 eV, ε₁ is negative for one polarisation and positive for another, and that is the widest of several such stretches. But to count as hyperbolic it has to be larger in size than ε₂ in both, and no such range is 0.05 eV wide. Within that stretch it comes nearest at 3.78 eV, where ε is 0.42 + 13i along a, −0.41 + 13i along b and −0.43 + 12i along c."]}, "run_times": {"this_property": ["r²SCAN single point with independent-particle optics (8 atoms, 420 k-points, 210-point k-mesh for the optics, 138 bands, k·p interpolation between the k-points): 1.7 min on 4 vCPUs (AMD EPYC)."]}}